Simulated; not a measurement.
{"material": "amorphous La₀.₇Zr₀.₃O₁.₆₅ on monolayer WS₂", "family": "amorphous insulators on monolayer channels", "design": {"channel": "WS2", "host": "La", "guest": "Zr", "share": 0.3, "nitrogen": 0}, "what": "one cell of amorphous La₀.₇Zr₀.₃O₁.₆₅", "formula": "La26Zr11O61", "method": "Quenched from the melt with the learned potential PET-MAD, which also gave the vibrations, and relaxed with its cell in r²SCAN (our DFT code). The gap with vibrations is from one snapshot, so its difference from the gap at rest is noisy. A gap is at Γ. It passes over one filled level for every 20 anions, and up to as many empty ones that are spread over fewer than ten atoms. The optical permittivity is from r²SCAN in VASP.", "check_against_measurements": {"summary": "This method failed its check, against 20 barriers for holes by photoemission on MoS₂ and WS₂ of one or more layers. A change of insulator was 1.31 eV off (root mean square), where 0.5 was allowed and predicting no change gives 1.28. The values were 1.0 eV off, and the worst, one each of TiO₂ and ZnO, 2.5 eV. Three changes of channel on silica were 0.95 eV off, against 0.57. Six conduction edges by internal photoemission were from 0.4 eV too low to 1.4 eV too high. These figures are from before hydrogen was tethered to the anions in the melt. The channel's gap, which the barrier for electrons subtracts, is unchecked, as are the density, the permittivity and the bonds.", "properties": {}}, "caveats": ["By our own rule, a cell is partly crystallised if its cations' strongest Bragg peak is over half a perfect crystal's. Glassy ones have 0.15 to 0.4 of it, and some lie between.", "The hybrid's gaps of these glasses can miss those of real films by about 2 eV either way. Silica's is 9.9 eV against a measured 8.9 (Afanas'ev and Stesmans, 2000)."], "quench_ps": 13.8, "partly_crystallised": false, "density_g_cm3": 5.894, "optical_permittivity_zz": 4.271, "gap_ev": {"r2scan": 4.119, "hse06": 5.15, "dielectric_dependent_pbe0": 5.756, "dielectric_dependent_pbe0_with_vibrations": 5.395}, "cations": {"La": {"anions_around": 6.769, "median_bond_angstrom": 2.482}, "Zr": {"anions_around": 5.818, "median_bond_angstrom": 2.118}}, "largest_force_left_ev_angstrom": 0.03, "structure_from_learned_potential": {"lattice_angstrom": [[11.597, 0.0, 0.0], [0.0, 11.597, 0.0], [0.0, 0.0, 11.597]], "sites_fractional": [["O", 0.032, 0.2916, 0.6815], ["Zr", 0.7898, 0.1217, 0.6162], ["O", 0.7419, 0.9659, 0.1701], ["O", 0.9144, 0.7772, 0.1171], ["La", 0.6522, 0.4457, 0.1621], ["Zr", 0.9025, 0.4069, 0.6688], ["O", 0.9072, 0.1325, 0.4906], ["La", 0.54, 0.9774, 0.886], ["O", 0.2238, 0.2255, 0.154], ["O", 0.4431, 0.3817, 0.2136], ["La", 0.7143, 0.7532, 0.0791], ["O", 0.2955, 0.3896, 0.9504], ["O", 0.9334, 0.0674, 0.7201], ["O", 0.806, 0.2592, 0.9658], ["O", 0.2418, 0.4484, 0.5586], ["La", 0.278, 0.263, 0.3596], ["La", 0.1193, 0.7593, 0.0231], ["La", 0.1396, 0.8031, 0.3404], ["O", 0.9542, 0.4327, 0.2487], ["La", 0.6452, 0.6623, 0.7546], ["O", 0.6401, 0.8431, 0.3946], ["O", 0.778, 0.9464, 0.5919], ["Zr", 0.6626, 0.2616, 0.8517], ["La", 0.8828, 0.2598, 0.3461], ["O", 0.8799, 0.4191, 0.5049], ["O", 0.7072, 0.2452, 0.2083], ["O", 0.2578, 0.6016, 0.7441], ["O", 0.5455, 0.8721, 0.0689], ["O", 0.0377, 0.5811, 0.0754], ["Zr", 0.4134, 0.753, 0.0676], ["Zr", 0.9238, 0.9451, 0.1851], ["O", 0.5332, 0.3316, 0.753], ["La", 0.0792, 0.4799, 0.4401], ["O", 0.284, 0.634, 0.1104], ["O", 0.433, 0.1232, 0.2219], ["O", 0.3642, 0.078, 0.9532], ["O", 0.9586, 0.7725, 0.6301], ["O", 0.1565, 0.9518, 0.4482], ["O", 0.7847, 0.7167, 0.8948], ["Zr", 0.2469, 0.0063, 0.8349], ["La", 0.308, 0.9072, 0.5591], ["La", 0.9097, 0.5584, 0.9076], ["La", 0.0877, 0.1212, 0.568], ["O", 0.3797, 0.5871, 0.3964], ["O", 0.3598, 0.8556, 0.2208], ["O", 0.6514, 0.8583, 0.7712], ["Zr", 0.3618, 0.5337, 0.2365], ["O", 0.1817, 0.8792, 0.7209], ["La", 0.1797, 0.3971, 0.7606], ["La", 0.4397, 0.4953, 0.8638], ["O", 0.2209, 0.1558, 0.7543], ["O", 0.7727, 0.4964, 0.7562], ["O", 0.8477, 0.0182, 0.9599], ["O", 0.5713, 0.3807, 0.977], ["O", 0.0269, 0.7307, 0.8553], ["O", 0.6326, 0.4446, 0.3692], ["O", 0.6322, 0.1133, 0.7419], ["La", 0.4207, 0.2503, 0.0512], ["La", 0.6312, 0.4159, 0.5704], ["O", 0.6961, 0.6592, 0.5604], ["O", 0.026, 0.534, 0.6977], ["O", 0.5026, 0.0478, 0.4678], ["La", 0.5803, 0.6526, 0.3937], ["O", 0.2112, 0.453, 0.2779], ["O", 0.5139, 0.6289, 0.183], ["Zr", 0.7636, 0.1287, 0.0788], ["O", 0.4614, 0.3144, 0.4987], ["La", 0.426, 0.1828, 0.6443], ["Zr", 0.105, 0.7115, 0.6961], ["O", 0.0015, 0.6545, 0.3557], ["O", 0.9198, 0.1252, 0.1741], ["O", 0.0874, 0.2751, 0.4103], ["O", 0.795, 0.5539, 0.0749], ["O", 0.7629, 0.6583, 0.2774], ["Zr", 0.915, 0.5992, 0.2095], ["O", 0.4063, 0.9844, 0.7253], ["La", 0.2549, 0.0255, 0.1233], ["O", 0.1194, 0.0242, 0.9481], ["La", 0.9779, 0.1722, 0.8798], ["O", 0.7968, 0.27, 0.7272], ["O", 0.944, 0.8967, 0.3412], ["O", 0.3023, 0.8498, 0.972], ["O", 0.4858, 0.5436, 0.662], ["O", 0.2808, 0.1418, 0.5167], ["La", 0.8657, 0.8833, 0.7881], ["La", 0.5363, 0.9521, 0.2629], ["Zr", 0.3392, 0.5969, 0.5787], ["La", 0.5855, 0.9086, 0.581], ["O", 0.5072, 0.6698, 0.9361], ["La", 0.1193, 0.3911, 0.0975], ["O", 0.1971, 0.7081, 0.537], ["O", 0.0365, 0.3784, 0.91], ["O", 0.4414, 0.755, 0.5526], ["O", 0.6068, 0.1449, 0.9814], ["La", 0.5622, 0.2284, 0.3576], ["O", 0.1016, 0.9068, 0.1676], ["La", 0.8411, 0.7778, 0.4637], ["O", 0.7012, 0.2291, 0.5027]]}, "structure_after_r2scan": {"lattice_angstrom": [[11.96, 0.341, 0.28], [0.341, 11.63, 0.014], [0.28, 0.014, 11.34]], "sites_fractional": [["O", 0.0176, 0.2881, 0.6938], ["Zr", 0.7894, 0.119, 0.6056], ["O", 0.7407, 0.9736, 0.1746], ["O", 0.9182, 0.7785, 0.1224], ["La", 0.6507, 0.4499, 0.144], ["Zr", 0.893, 0.4068, 0.6717], ["O", 0.9132, 0.1378, 0.4845], ["La", 0.5356, 0.9799, 0.8894], ["O", 0.2309, 0.2263, 0.1606], ["O", 0.448, 0.3833, 0.2073], ["La", 0.7254, 0.7646, 0.0972], ["O", 0.2898, 0.3873, 0.9445], ["O", 0.9179, 0.0718, 0.7217], ["O", 0.8007, 0.2416, 0.9407], ["O", 0.2454, 0.4445, 0.5567], ["La", 0.2845, 0.2717, 0.3661], ["La", 0.1288, 0.7605, 0.0192], ["La", 0.123, 0.8061, 0.3528], ["O", 0.9672, 0.4337, 0.2522], ["La", 0.6495, 0.6593, 0.7742], ["O", 0.632, 0.8382, 0.3858], ["O", 0.774, 0.9483, 0.5842], ["Zr", 0.6543, 0.2562, 0.8453], ["La", 0.8805, 0.2689, 0.3411], ["O", 0.8762, 0.4243, 0.5044], ["O", 0.7145, 0.2549, 0.1961], ["O", 0.2505, 0.5957, 0.7449], ["O", 0.5496, 0.8658, 0.0661], ["O", 0.0467, 0.5854, 0.0755], ["Zr", 0.4188, 0.7548, 0.0704], ["Zr", 0.9266, 0.9483, 0.18], ["O", 0.5189, 0.323, 0.7507], ["La", 0.0749, 0.4795, 0.4478], ["O", 0.2915, 0.6435, 0.1138], ["O", 0.4341, 0.1303, 0.2259], ["O", 0.3582, 0.0806, 0.955], ["O", 0.9687, 0.7786, 0.622], ["O", 0.1601, 0.9597, 0.4461], ["O", 0.7865, 0.7227, 0.9035], ["Zr", 0.2502, 1.0, 0.8389], ["La", 0.3119, 0.908, 0.5512], ["La", 0.9212, 0.5669, 0.9095], ["La", 0.0861, 0.1253, 0.5643], ["O", 0.3926, 0.5753, 0.3998], ["O", 0.3627, 0.8643, 0.2228], ["O", 0.652, 0.857, 0.7779], ["Zr", 0.3654, 0.5357, 0.2375], ["O", 0.1876, 0.874, 0.7252], ["La", 0.1693, 0.3901, 0.7593], ["La", 0.4263, 0.496, 0.8551], ["O", 0.2021, 0.1472, 0.7608], ["O", 0.7826, 0.5032, 0.7775], ["O", 0.8635, 0.0035, 0.9699], ["O", 0.5693, 0.3795, 0.9677], ["O", 0.0265, 0.7365, 0.8559], ["O", 0.6362, 0.44, 0.3609], ["O", 0.6331, 0.1094, 0.7397], ["La", 0.4172, 0.2493, 0.0499], ["La", 0.6242, 0.3992, 0.5681], ["O", 0.6887, 0.6839, 0.5722], ["O", 0.0214, 0.5277, 0.6927], ["O", 0.5011, 0.0438, 0.4728], ["La", 0.5815, 0.6482, 0.4008], ["O", 0.2186, 0.4633, 0.2825], ["O", 0.5157, 0.6291, 0.1853], ["Zr", 0.7632, 0.1259, 0.0736], ["O", 0.4662, 0.3082, 0.4955], ["La", 0.4249, 0.175, 0.6398], ["Zr", 0.1077, 0.7187, 0.6938], ["O", 0.9975, 0.6536, 0.3604], ["O", 0.9167, 0.1267, 0.1661], ["O", 0.0925, 0.2797, 0.416], ["O", 0.805, 0.5544, 0.0835], ["O", 0.7711, 0.663, 0.289], ["Zr", 0.9202, 0.5982, 0.2127], ["O", 0.4067, 0.9793, 0.7244], ["La", 0.25, 0.0245, 0.1334], ["O", 0.1237, 0.019, 0.9589], ["La", 0.9885, 0.1635, 0.8847], ["O", 0.7646, 0.2869, 0.6968], ["O", 0.9383, 0.9024, 0.3432], ["O", 0.3086, 0.854, 0.9746], ["O", 0.4851, 0.5434, 0.6545], ["O", 0.2804, 0.1445, 0.5197], ["La", 0.8597, 0.8851, 0.7895], ["La", 0.5284, 0.954, 0.2664], ["Zr", 0.3377, 0.591, 0.5752], ["La", 0.5875, 0.8993, 0.5841], ["O", 0.4967, 0.6627, 0.9292], ["La", 0.1287, 0.3932, 0.1004], ["O", 0.2028, 0.708, 0.5314], ["O", 0.038, 0.3717, 0.9231], ["O", 0.4363, 0.7535, 0.5437], ["O", 0.6066, 0.1398, 0.9859], ["La", 0.5683, 0.2295, 0.3423], ["O", 0.1008, 0.9017, 0.1688], ["La", 0.8364, 0.7751, 0.4617], ["O", 0.704, 0.2182, 0.4801]]}, "run_times": ["r²SCAN and HSE06 on the channel in our DFT code, 2 runs (3 to 12 atoms): 22 to 28 s each on 16 vCPUs (AMD EPYC, Intel Xeon).", "melt, quench and vibrations of the glass with PET-MAD, 6 runs (98 atoms): 1,840 to 1,894 s each on 4 vCPUs (AMD EPYC).", "r²SCAN relaxation of the glass in our DFT code, 6 runs (98 atoms): 285 to 915 s each on 16 vCPUs (AMD EPYC, Intel Xeon).", "levels of the glass in our DFT code, once with HSE06 and twice with dielectric-dependent PBE0, 6 runs (98 atoms): 290 to 583 s each on 16 vCPUs (AMD EPYC).", "melt and quench of the film with PET-MAD, 16 runs (118 atoms): 759 to 1,712 s each on 4 vCPUs (AMD EPYC, Intel Xeon).", "relaxation of the sheet on the film with PET-MAD and D3, 16 runs (154 atoms): 319 to 630 s each on 4 vCPUs (AMD EPYC, Intel Xeon).", "r²SCAN+rVV10 relaxation of the stack in our DFT code, 16 runs (154 atoms): 95 to 404 s each on 16 vCPUs (AMD EPYC, Intel Xeon)."]}